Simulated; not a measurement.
{"formula": "La2IrPdGe4", "space_group": "Amm2", "property": "orbital make-up of the electronic states", "method": {"name": "r²SCAN, with Löwdin's projections of the states", "program": "our DFT code", "known_error": "In our tests on 61 crystals, our DFT code and VASP agreed within 0.05 eV on a centre and 1 point on a share nine times in ten, but another choice of orbitals often changes a share by 10 to 60% of itself, and typically moves a centre by 0.1 eV, or by 0.3 for an early metal's d and 0.7 for a metal's p."}, "notes": ["Our DFT code projects the states on free atoms' orbitals, made orthogonal by Löwdin's method, and our own script averages over energy, so counts and shares are approximate.", "A shell's centre is the mean energy of the middle 80% of its filled states, over all its element's atoms, and its marks are the means around their 10% and 90% points. Its count includes its share of the bonds, so a formally empty shell has one too.", "Energies are from the Fermi level, and states are counted down to −12 eV, or −17 for La 5d, Ge 4s and Ge 4p. A shell may have gaps between its marks, so its centre is a mean and needn't be a level. Weight in a distant band can pull a mark far out, and the centre too.", "Densities of states are of both spins, and are converged to about 5%, except beside narrow peaks and in dips. Those at the Fermi level are averaged over about 0.1 eV, so beside a steep edge they take in its tail.", "The rest of the states lies in shells that aren't named, such as most elements' outer s, or in no orbital, as between the atoms. Most metals' empty p shells aren't projected on, so their neighbours' counts and shares take in part of that weight.", "The d shell of La is wide enough to take in part of the neighbours' states, so its weight in the filled states and at the Fermi level can be too high.", "The f shell of La is empty in the free atom, so its count is mixed in from other states, and its weight in the filled states and at the Fermi level depends much on the projection.", "These states are calculated without spin–orbit coupling, which would split Ir 5d."], "values": {"filled_shells": {"La 5d": {"electrons_per_atom": 2.1, "centre_eV": -2.47, "lower_mark_eV": -8.2, "upper_mark_eV": -0.4}, "La 4f": {"electrons_per_atom": 0.2, "centre_eV": -1.75, "lower_mark_eV": -5.5, "upper_mark_eV": -0.2}, "Ir 5d": {"electrons_per_atom": 8.0, "centre_eV": -2.96, "lower_mark_eV": -5.3, "upper_mark_eV": -1.0}, "Pd 4d": {"electrons_per_atom": 9.2, "centre_eV": -3.86, "lower_mark_eV": -5.4, "upper_mark_eV": -2.3}, "Ge 4s": {"electrons_per_atom": 1.4, "centre_eV": -8.82, "lower_mark_eV": -10.6, "upper_mark_eV": -3.6}, "Ge 4p": {"electrons_per_atom": 2.7, "centre_eV": -3.11, "lower_mark_eV": -6.7, "upper_mark_eV": -0.7}}, "states_at_the_fermi_level_per_eV_per_atom": 0.48, "mean_states_per_eV_per_atom_in_ranges_from_the_fermi_level": {"−1.5 to 0 eV": 0.6, "−0.3 to 0 eV": 0.5, "0 to 0.3 eV": 0.4, "0 to 1.5 eV": 0.35}, "shares_at_the_fermi_level_percent": {"Ge 4p": 34, "La 5d": 29, "Ir 5d": 11, "Pd 4d": 8, "Ge 4s": 7, "La 4f": 5, "the rest": 6}, "states_at_the_fermi_level_per_eV_per_atom_of_its_element": {"La 5d": 0.56, "La 4f": 0.089, "Ir 5d": 0.44, "Pd 4d": 0.31, "Ge 4s": 0.069, "Ge 4p": 0.33}}, "structure": {"cell": {"a": 4.412, "b": 4.406, "c": 17.276}, "sites": [["La", "2a", 0, 0, 0], ["La", "2b", 0.5, 0, 0.2179], ["Ir", "2a", 0, 0, 0.7905], ["Pd", "2b", 0.5, 0, 0.431], ["Ge", "2a", 0, 0, 0.3594], ["Ge", "2a", 0, 0, 0.6505], ["Ge", "2b", 0.5, 0, 0.5739], ["Ge", "2b", 0.5, 0, 0.858]], "relaxed_in": "r²SCAN", "starting_structure": "a calculated one from the Open Quantum Materials Database"}, "ground_state": {"method": "r²SCAN", "program": "our DFT code", "energy_above_hull_meV_per_atom": 2, "magnetic_order": "none"}, "notes_on_the_results": {"notes": ["Within 1.5 eV of the Fermi level the density of states, per eV and atom and averaged over about 0.1 eV, is highest (0.70) at −1.45 eV. Within 1.5 eV of the Fermi level it is lowest (0.27) at +1.15 eV."]}, "run_times": {"this_property": ["Our DFT code, r²SCAN single point with density of states (8 atoms, 8×8×8 k-mesh, 15×15×15 k-mesh for the density of states): 58 s on 16 vCPUs (AMD EPYC)."]}}